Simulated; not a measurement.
{"formula": "CsMnAs", "space_group": "P4/nmm", "property": "band gap and magnetic moments under pressure", "method": {"name": "r²SCAN+rVV10, from cells of slightly less and more volume with the shape and atoms relaxed, at 0 K", "program": "dft", "known_error": "In our tests of r²SCAN on nine mostly stiff crystals without moments, the gap's dE/d ln V was on average 1.0 eV from the measured one and its dE/dP 7 meV per GPa, though a soft crystal's error per GPa can be many times that, and those tests say nothing of a magnet's slopes."}, "notes": ["Its molecules, chains or layers are only weakly bound to one another, so the modulus, and any slope per GPa, is rough.", "The remaining notes are on the crystal's structure and ground state.", "Without a U, the gap in r²SCAN+rVV10 of a compound with moments on an open d shell can be several times too narrow.", "r²SCAN+rVV10 can choose the wrong magnetic order, or give one to a crystal that really has none."], "values": {"gap_slope_with_pressure_meV_per_GPa": -132, "gap_slope_with_log_volume_eV": 3.12, "least_direct_gap_slope_with_log_volume_eV": 3.18, "log_moment_slope_with_log_volume": 0.13, "hydrostatic_bulk_modulus_GPa": 23.5}, "structure": {"origin_choice": 2, "cell": {"a": 4.388, "c": 8.78}, "sites": [["Cs", "2c", 0.25, 0.25, 0.3536], ["Mn", "2a", 0.75, 0.25, 0], ["As", "2c", 0.25, 0.25, 0.8412]], "relaxed_in": "r²SCAN+rVV10", "starting_structure": "a calculated one from the Materials Project"}, "ground_state": {"method": "r²SCAN+rVV10", "program": "dft", "energy_above_hull_meV_per_atom": 0, "band_gap_eV": 1.02, "magnetic_order": "antiferromagnetic"}, "notes_on_the_results": {"notes": ["With 2% less and more volume (steps of 0.02 in ln V), and the shape and atoms relaxed, in the same magnetic order, the pressure changes by +0.51 and −0.43 GPa, which is a bulk modulus of 23.5 GPa. Each 1% of volume changes a by 0.19% and c by 0.62%.", "The r²SCAN+rVV10 gap changes by −63 meV when squeezed and by +62 meV when stretched, so dE/d ln V is 3.12 eV and dE/dP is −132.4 meV per GPa.", "The least direct gap changes by −65 meV when squeezed and by +62 meV when stretched, so its dE/d ln V is 3.18 eV and its dE/dP is −135.0 meV per GPa.", "The integral of the spin density's size, which is 1.53 μB per atom, changes by −0.28% when squeezed and by +0.26% when stretched, so d ln m/d ln V is 0.13."]}, "run_times": {"this_property": ["r²SCAN+rVV10 relaxation in a fixed cell, 7 runs (12 atoms, 144 k-points, spin-polarised): from 14 s (2 steps) to 26 s (4 steps) on 16 vCPUs (AMD EPYC), summing to 2.2 min.", "r²SCAN+rVV10 single point with band energies, 3 runs (12 atoms, 144 k-points, spin-polarised): from 11 s to 15 s (both of those: bands at 26 k-points) on 16 vCPUs, summing to 38 s.", "Together these used 46 vCPU-minutes."]}}